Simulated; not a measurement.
{"formula": "K2Mn2O3", "space_group": "P2_1/c", "property": "orbital make-up of the electronic states", "method": {"name": "r²SCAN+U (U = 1.7 eV on Mn), with Löwdin's projections of the states", "program": "our DFT code", "known_error": "In our tests on eleven compounds of Cr to Ni, VASP's U, which acts on other orbitals than our DFT code's, gave the d states 1 to 9 points more of the valence edge, in one made the lowest empty state another band's, and moved the d states' centre up by up to 0.4 eV and the anion's p down by up to 0.6 in the five where those were compared, while another choice of orbitals often changes a share by 10 to 60% of itself."}, "notes": ["Our DFT code projects the states on free atoms' orbitals, made orthogonal by Löwdin's method, and our own script averages over energy, so counts and shares are approximate.", "A shell's centre is the mean energy of the middle 80% of its filled states, over all its element's atoms, and its marks are the means around their 10% and 90% points. Its count includes its share of the bonds, so a formally empty shell has one too.", "What a shell has below the lowest energy that is counted, as in the 2s bands of N, O and F, is left out, so its count can be short.", "Energies are from the valence-band top, and states are counted down to −12 eV, or −17 for K 3p. A shell may have gaps between its marks, so its centre is a mean and needn't be a level. Weight in a distant band can pull a mark far out, and the centre too.", "The U lowers the filled states of the shell that it acts on and raises the empty ones, so these figures depend on its size.", "The shares of the highest filled and the lowest empty state are means over any states that are degenerate with them. Those within 0.3 eV can differ, since a flatter band nearby can outweigh that state.", "The remaining notes are on the crystal's structure and ground state.", "A non-collinear magnetic order, of which none was calculated, may be lower.", "In our tests on oxides of divalent Mn or Ni, the gap in r²SCAN with a U was mostly too narrow, by up to 1.8 eV.", "r²SCAN+U can choose the wrong magnetic order, or give one to a crystal that really has none."], "caution": "Some of these results are doubtful; see the notes after them.", "values": {"filled_shells": {"K 3p": {"electrons_per_atom": 5.9, "centre_eV": -13.72, "lower_mark_eV": -14.1, "upper_mark_eV": -13.5}, "Mn 3d": {"electrons_per_atom": 5.2, "centre_eV": -2.58, "lower_mark_eV": -4.6, "upper_mark_eV": -0.5}, "O 2p": {"electrons_per_atom": 5.3, "centre_eV": -2.88, "lower_mark_eV": -4.7, "upper_mark_eV": -0.7}}, "shares_within_0.3_eV_of_the_valence_band_top_percent": {"O 2p": 49, "Mn 3d": 46, "the rest": 5}, "shares_within_0.3_eV_of_the_conduction_band_bottom_percent": {"O 2p": 4, "Mn 3d": 2, "the rest": 93}, "shares_of_the_highest_filled_state_percent": {"O 2p": 53, "Mn 3d": 44, "the rest": 4}, "shares_of_the_lowest_empty_state_percent": {"Mn 3d": 2, "O 2p": 2, "the rest": 96}}, "structure": {"cell": {"a": 5.944, "b": 6.486, "c": 6.3, "beta": 113.27}, "sites": [["K", "4e", 0.1871, 0.138, 0.4311], ["Mn", "4e", 0.3324, 0.615, 0.5664], ["O", "2a", 0, 0, 0], ["O", "4e", 0.4181, 0.6309, 0.2786]], "relaxed_in": "r²SCAN+U (U = 1.7 eV on Mn)", "starting_structure": "a calculated one from the Materials Project"}, "ground_state": {"method": "r²SCAN+U", "program": "our DFT code", "energy_above_hull_meV_per_atom": 0, "magnetic_order": "antiferromagnetic"}, "notes_on_the_results": {"notes": ["The highest energy at which K 3p holds most of the states is −13.40 eV, and the next band begins 8.05 eV above that.", "The rest of the states lies in shells that aren't named, such as most elements' outer s, or in no orbital, as between the atoms. At the conduction-band bottom it is so large that the named shells are a poor description. Most metals' empty p shells aren't projected on, so their neighbours' counts and shares take in part of that weight.", "The remaining notes are on the crystal's structure and ground state.", "Learned potentials relaxed some other structures of this formula and put them higher, and DFT didn't calculate them, so one may still be lower."]}, "run_times": {"this_property": ["Our DFT code, r²SCAN+U single point with density of states (14 atoms, 100 k-points, 900-point k-mesh for the density of states, spin-polarised): 2.0 min on 16 vCPUs (AMD EPYC)."]}}